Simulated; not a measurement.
{"formula": "CaMn2O4", "space_group": "I4_1/a", "property": "refractive index and optical absorption", "method": {"name": "r²SCAN+U by independent particles, moved to HSE06's gap, without excitons, local fields, phonons or spin–orbit coupling", "program": "dft", "known_error": "We have no test on magnets, and in our tests on 54 other crystals with direct gaps over 1.2 eV, it missed the refractive index measured below the gap by 3% on average."}, "notes": ["In a magnet one shift for all transitions is crude, and those within an ion's own shell, which colour many such crystals, are missing.", "The onsets share the error of HSE06's gap. In our tests on 44 magnetic insulators of 3d metals, HSE06 missed the measured gap, mostly an edge of absorption, by 0.7 eV on average, and was usually too wide.", "The remaining notes are on the crystal's structure and ground state.", "In our tests on oxides, the gap in r²SCAN with a U missed measured ones by 0.5 eV on average, and was about as often too wide as too narrow.", "r²SCAN+U can choose the wrong magnetic order, or give one to a crystal that really has none."], "structure": {"origin_choice": 2, "cell": {"a": 6.14, "c": 9.08}, "sites": [["Ca", "4a", 0, 0.25, 0.125], ["Mn", "8d", 0, 0, 0.5], ["O", "16f", 0.0665, 0.0078, 0.7079]], "relaxed_in": "r²SCAN+U (U = 1.7 eV on Mn)", "starting_structure": "a calculated one from the Alexandria database"}, "values": {"refractive_index_at_long_wavelengths": 2.04, "electronic_permittivity": 4.14, "refractive_index_at_589_nm": 2.1, "refractive_index_at_589_nm_by_polarisation": {"across c": 2.04, "along c": 2.2}, "birefringence_at_long_wavelengths": 0.138, "birefringence_at_589_nm": 0.153, "abbe_number": 23, "onset_of_direct_absorption_at_1_per_μm_eV": 3.73, "onset_above_band_gap_eV": 0.26, "onset_of_direct_absorption_at_10_per_μm_eV": 4.67, "direct_absorption_at_589_nm_per_μm": 0, "efficiency_of_an_ideal_solar_cell_0.5_μm_thick_by_direct_absorption_percent": 0.4}, "measured": ["Measured on CaMn2O4 (marokite, Pbcm): refractive index 2.42 (single crystal, at 589 nm, greatest principal value, approximate value).", "Measured on CaMn2O4 (marokite, Pbcm): refractive index 2.42 (at 589 nm, greatest principal value, approximate).", "Measured on CaMn2O4 (marokite, Pbcm): refractive index 2.07 (at 589 nm, least principal value).", "Measured on CaMn2O4 (marokite, Pbcm): refractive index 2.42 (single crystal, at 589 nm, middle principal value, approximate value)."], "ground_state": {"method": "r²SCAN+U", "program": "dft", "energy_above_hull_meV_per_atom": 68, "magnetic_order": "ferromagnetic"}, "notes_on_the_results": {"notes": ["Every transition is moved up by 1.48 eV, which makes the least direct gap 3.62 eV, as in HSE06. The band gap in HSE06 is 3.47 eV, and without phonons nothing is absorbed between the two.", "The transition across r²SCAN+U's least direct gap, at Γ, is forbidden or nearly so: its Kane energy 2|p|²/m is under 0.01 eV. The first transition at that point whose mean Kane energy is 1 eV or more lies 2.28 eV higher.", "The polarisations' onsets lie close together: their spread, from where one reaches 1 per μm to where all do, is 0.03 eV.", "Up to 11 eV, the mean ε₂, smoothed by 0.1 eV, has peaks of 5.3 at 5.9 eV, 4.4 at 6.8 eV and 5.0 at 8.5 eV.", "The remaining notes are on the crystal's structure and ground state.", "The crystal lies 68 meV per atom above another structure of this formula, a measured one (COD 9012372) in space group Pbcm.", "The gap depends on the magnetic order: on the k-points of the final runs in r²SCAN+U, an order with opposed spins at +1.2 meV per Mn has a gap about 0.3 eV wider than the given order's."]}, "run_times": {"this_property": ["HSE06 single point with band energies (14 atoms, 4×4×4 k-mesh, bands at 2 k-points, spin-polarised): 76 s on 16 vCPUs (Intel Xeon).", "r²SCAN+U single point with independent-particle optics (14 atoms, 6×6×6 k-mesh, 141 bands, k·p interpolation between the k-points, spin-polarised): 39 s on 16 vCPUs (Intel Xeon).", "r²SCAN+U single point with independent-particle optics (14 atoms, 6×6×6 k-mesh, 1 k-point for the optics, 50 empty bands, spin-polarised): 26 s on 16 vCPUs (Intel Xeon).", "Together these used 38 vCPU-minutes."]}}